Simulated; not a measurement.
{"formula": "Zn2VN3", "space_group": "Cmc2_1", "property": "point defect", "of": {"defect": "V vacancy"}, "method": {"name": "r²SCAN supercell at one k-point, searched from several starting structures in PBEsol, corrected for its size, and set against HSE06's band edges", "program": "VASP 6.6.1, with our DFT code for the band edges and the permittivity, and pydefect 0.10.1 for the correction"}, "notes": ["Charges from +3 to −5 were calculated, in a supercell of 72 atoms whose images lie 9.5 Å apart. There, at one mean-value k-point, away from Γ, VASP relaxed 67 defect structures with PBEsol, and then, with r²SCAN, the best at each charge that the defect held. A relaxation stops, often at its first step in the second functional, once it is predicted to gain under 4 meV more in the first or 8 meV in the second, and that gain is counted. One that runs out of steps may have up to 50 meV left. The size correction (after Kumagai and Oba) uses a static permittivity of 14.6 to 17.3 by axis.", "The remaining notes are on the crystal's structure and ground state.", "The gap in r²SCAN is typically 20 to 30% too narrow, by our tests."], "caution": "Some of these results are doubtful; see the notes after them.", "values": {"host_band_gap_eV": 2.35, "stable_charges": null, "transition_levels": [{"charges": "+3/+1", "above_valence_band_eV": 0.97, "below_conduction_band_eV": 1.37}, {"charges": "+1/0", "above_valence_band_eV": null, "below_conduction_band_eV": null}, {"charges": "0/-1", "above_valence_band_eV": null, "below_conduction_band_eV": null}, {"charges": "-1/-3", "above_valence_band_eV": 2.33, "below_conduction_band_eV": 0.02}], "formation_energy_with_fermi_level_at_valence_band_top_eV": {"+3": 1.39, "+2": 2.77, "+1": 3.33, "0": null, "-1": 7.35, "-2": 9.87, "-3": 12.01, "-4": 15.07}, "formation_energy_with_fermi_level_in_mid_gap_eV": null, "growth_for_these_energies": {"chemical_potentials_from_elements_at_0_K_eV": {"V": -2.28}, "in_equilibrium_with": ["elemental Zn", "solid VN from the Materials Project"]}, "unpaired_electrons": {"+3": 0, "+1": 0, "0": 1, "-1": 0, "-3": 0}, "capture_of_a_carrier": {"charge_before": 2, "captures": "hole", "zero_phonon_line_eV": 1.39, "relaxation_energy_eV": 0.61, "mean_phonon_energy_meV": 83, "huang_rhys_factor": 7.3, "classical_barrier_to_nonradiative_capture_eV": 0.25, "emission_peak_if_radiative_eV": 0.78, "emission_width_at_300_K_eV": 0.55}}, "structure": {"cell": {"a": 9.475, "b": 5.555, "c": 5.225}, "sites": [["Zn", "8b", 0.1665, 0.1642, 0], ["V", "4a", 0, 0.337, 0.4885], ["N", "4a", 0, 0.3548, 0.8453], ["N", "8b", 0.1524, 0.1803, 0.3869]], "relaxed_in": "r²SCAN", "starting_structure": "a calculated one from the Materials Project"}, "ground_state": {"method": "r²SCAN", "program": "our DFT code", "energy_above_hull_meV_per_atom": 0, "magnetic_order": "none"}, "notes_on_the_results": {"notes": ["Aligned by the mean electrostatic potential, HSE06's valence-band top lies 0.55 eV below r²SCAN's, and its conduction-band bottom 0.35 eV above r²SCAN's, whose gap is 1.44 eV with the supercell's settings. Unless it is said below, a deep level stays put while those edges move, so its depth changes by that edge's shift.", "The level (+3/+1) takes more than one electron at once (negative U), and there the charge +2 lies 0.42 eV higher. The charges' crossing (+1/−1) lies 2.01 eV above the valence-band top. The level (−1/−3) takes more than one electron at once (negative U), and there the charge −2 lies 0.19 eV higher.", "At a charge of −3, one Zn atom nearby moves 3.0 Å, into the empty site, and then has 4 N at 1.85 to 2.22 Å, and two N have formed a bond of 1.47 Å. At a charge of −1, one N atom nearby moves 1.0 Å, and then has 1 N at 1.26 Å, while one other N atom moves 0.9 Å. At a charge of +1, one N atom nearby moves 1.0 Å towards the site, and then has 1 N at 1.11 Å, while one other N atom moves 0.8 Å towards the site. At a charge of +3, one N atom nearby moves 2.3 Å, into the empty site, and then has 3 N at 1.35 to 1.38 Å. At a charge of 0 the defect has the localised electron. 30% of its orbital is on one N, with 29% on another N and 13% in all on two Zn nearby. The first N's 2 bonds to Zn, of 2.69 to 2.94 Å, shorten by between 0.17 and 0.45 Å. The N moves 0.38 Å relative to those neighbours.", "By these energies the crystal can't form from N₂ at 1000 K and 1 bar (−1.03 eV for N), so the growth that needs the least of that gas is taken, whether or not it is the best.", "At a charge of +2 the defect can capture a hole from the valence-band top, which frees 1.39 eV. The atoms then move, by 1.7 amu^½ Å in mass-weighted distance, and give 0.61 eV to phonons, so the emission peaks at 0.78 eV. Of that relaxation, 0.14 eV is the correction for the cell's size, mostly for the ions' polarisation beyond it. The motion and its forces are only those within the cell. By the forces that set off that motion, the phonons' mean energy is 83 meV, and so the Huang–Rhys factor is 7.3. That makes the band 0.53 eV wide at half its height in the cold, and 0.55 eV at 300 K. The two states' parabolas cross 0.25 eV up, which is the classical barrier to capture without light. Any error in HSE06's gap passes into these energies. This capture is at the level (+3/+2), 1.39 eV above the valence-band top and 0.96 eV below the conduction-band bottom. That isn't among the levels above, since the state at a charge of +2 misses being stable by 0.42 eV where it comes nearest. In that state, with one unpaired electron and 39% of the atoms' spin on one N, one N atom nearby moves 2.2 Å, into the empty site, and then has 3 N at 1.41 Å. Stiff modes rule the phonons' mean energy, so the Huang–Rhys factor is a lower bound. In our tests in GaN, this method's emission peaks were 0.15 to 0.9 eV too low.", "At a charge of −3 or above, the vacancy's holes can bond the anions around it in many ways. So further starting structures brought those anions together, or moved one towards the empty site. The most promising new structures, if any, were also relaxed in r²SCAN, and count where it finds them clearly lower. A still lower one isn't ruled out. That near the conduction-band bottom, and at so high a charge, (−1/−3) may not lie in the gap at all, given the error of the correction for the cell's size.", "At a charge of 0 the electron is loosely trapped. In our tests such ones came out up to 1.1 eV deeper than in HSE06, so that charge's energy and levels aren't settled. That charge may be the lowest in mid-gap, so the energy there isn't settled. With the Fermi level at the conduction-band bottom, Zn on V's site and a distant vacancy of Zn together cost 2.0 eV less, so there this vacancy may turn into such a pair.", "These numbers aren't settled, and are only for information. The charges that came out stable are +3, +1, 0, −1 and −3. With the Fermi level at the valence-band top, the formation energy came out at 5.21 eV at a charge of 0 and 18.42 eV at −5. A localised carrier's energy is from an orbital of the distorted cell without it, and moves with its band edge from r²SCAN to HSE06. Counted from the valence-band top, the runs put the level (+1/0) at 1.88 eV and the level (0/−1) at 2.14 eV. In mid-gap the formation energy came out at 4.50 eV.", "At a charge of −4, where it isn't stable, the last carriers may be the band's own, which only so small a cell holds near the defect. The size correction reaches 2.5 eV, so the energy at a charge of −4 is less sure. The level (−1/−3) lies inside r²SCAN's own conduction band, and would leave the gap if it moved with that edge to HSE06's. At a charge of −3 it has in effect become Zn on V's site beside a vacancy of Zn. At a charge of +3 it has in effect become N on V's site beside a vacancy of N. No barrier to that change was calculated, so a plain vacancy may persist, with other levels. Only the nearest neighbours are listed, so longer bonds may be left out."], "on_the_method": {"known_error": "This sort of defect wasn't checked systematically, but donors' levels deeper than 0.1 eV were 0.4 eV from measured ones on average, and anion vacancies' 0.6 eV; formation energies were 0.5 eV off for Schottky and Frenkel pairs, nearly all in halides, and a like calculation of neutral oxygen vacancies was 0.8 eV off."}}, "run_times": {"this_property": ["Our DFT code, r²SCAN single point (12 atoms, 72 k-points): 14 s on 4 vCPUs (Intel Xeon).", "Our DFT code, HSE06 single point with band energies (12 atoms, 5×5×5 k-mesh, bands at 5 k-points): 86 s on 16 vCPUs (AMD EPYC).", "Our DFT code, r²SCAN single point with band energies (12 atoms, 126 k-points, bands at 4 k-points): 11 s on 4 vCPUs (Intel Xeon 6975P-C).", "Our DFT code, r²SCAN DFPT Γ-point phonons, permittivity and Born charges with their ground state (12 atoms, 5×5×5 k-mesh, further k-points of its own for the field's response): 2.1 min on 4 vCPUs (Intel Xeon 6975P-C).", "pydefect, finite-size charge corrections, 85 runs: 2 to 5 s each on 4 vCPUs, summing to 3.2 min.", "Its runs, timed or not, include those on the perfect crystal, and any on an element, but not those behind its hull of competing phases."]}}